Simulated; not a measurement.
{"formula": "ZrFe2Zn20", "space_group": "Fd-3m", "property": "surface energy and work function", "of": {"face": "(1 0 0)", "terminations": ["Zn (out of Fe2Zn2), with 4 Zn at 0.82 Å beneath it as cut", "Zn, with Fe2Zn (out of Fe2Zn2) at 0.15 Å and Zn at 0.31 Å beneath it as cut"]}, "method": {"name": "r²SCAN on a slab", "program": "dft", "known_error": "In our r²SCAN tests on four faces of Fe and Ni, work functions were 0.25 to 1.0 eV too low, and Fe's mean surface energy matched measurement; other magnets' are untested."}, "notes": ["The slab was started in the crystal's magnetic order, and no other was tried at the face.", "The surface stress is rough: in our test on one face of a metal, it went from 0.8 to 1.9 N/m with the mesh and the thickness.", "The moments are sizes, for each element's outermost atoms, however deep those lie. Each is within a sphere whose radius is about 0.4 of its atom's shortest bond, so a change in that bond at the face changes the value by that alone.", "The cut isn't flat, but goes round some atoms.", "The slab's two sides differ, so its energy and stress are their means, and any pair of numbers is in the order of the terminations.", "The slab is bare and stoichiometric. A learned potential (PET-OMat) chose its cut and starting positions, from which r²SCAN relaxed it, with its middle held. A reconstruction may have been missed, and no other thickness was tried.", "The remaining notes are on the crystal's structure and ground state.", "r²SCAN can give a metal moments that are too large, or that the real one lacks, and can choose the wrong order."], "caution": "Some of these results are doubtful; see the notes after them.", "values": {"mean_surface_energy_J_per_m2": 1.4, "work_function_eV": [4.35, 4.32], "mean_tensile_surface_stress_averaged_over_directions_N_per_m": 0.9, "outer_atoms_move_out_from_slab_middle_A": [{"Zn": -0.4}, {"Zn": -0.05}], "moment_within_spheres_of_topmost_atoms_μB": [{"Fe": 2.21}, {"Fe": 2.83}], "their_moment_within_spheres_in_the_crystal_μB": [{"Fe": 1.98}, {"Fe": 1.98}]}, "structure": {"origin_choice": 2, "cell": {"a": 13.786}, "sites": [["Zr", "8a", 0.125, 0.125, 0.125], ["Fe", "16d", 0.5, 0.5, 0.5], ["Zn", "16c", 0, 0, 0], ["Zn", "48f", 0.4888, 0.125, 0.125], ["Zn", "96g", 0.0596, 0.0596, 0.3245]], "relaxed_in": "r²SCAN", "starting_structure": "a calculated one from the Materials Project", "slab": {"atoms": 92, "thickness_A": 13.8, "surface_cell": {"a": 9.75, "b": 9.75, "gamma": 90.0}}}, "ground_state": {"method": "r²SCAN", "program": "dft", "energy_above_hull_meV_per_atom": 0, "magnetic_order": "ferromagnetic", "kind_of_order_is_decided_in_this_method": false}, "notes_on_the_results": {"notes": ["Relaxing moves Zn atoms by up to 1.2 Å, so the values are of a face that has rearranged, and may no longer end as it was cut.", "The cut breaks 44.2 Zn–Zn (2.60 to 2.94 Å), 10.5 Fe–Zn (2.44 to 2.68 Å) and 6.3 Zr–Zn (2.98 to 3.03 Å) bonds per nm², for the two new faces together.", "Another cut of this face gives 1.44 J/m², as the mean of its two sides.", "Another cut of this face gives 1.41 J/m².", "The remaining notes are on the crystal's structure and ground state.", "The magnetic order is undecided, since the lowest states are too close to rank with confidence."]}, "run_times": {"this_property": ["The learned potential PET-OMat, first guess at the structure, which DFT may not use (46 atoms): 10 s on 4 vCPUs (AMD EPYC).", "The learned potential PET-OMat, screening and relaxations of candidate slabs, 2 runs (at most 96 atoms): 68 s (2 faces) and 72 s (1 face) on 16 vCPUs (Intel Xeon).", "r²SCAN relaxation in a fixed cell, 5 runs (92 atoms, 16 k-points, spin-polarised, cell with vacuum): from 1.8 min (5 steps) to 32 min (9 steps) on 16 vCPUs, summing to 56 min.", "r²SCAN single point, 7 runs (spin-polarised): from 3.5 min to 16 min (both of those: 92 atoms, 36 k-points, cell with vacuum) on 16 vCPUs, summing to 60 min.", "Together these used 32 vCPU-hours.", "These runs were for 5 cuts of its faces together."]}}